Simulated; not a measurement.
{"formula": "HgSe", "space_group": "F-43m", "property": "the optical frequencies, with the atoms that move in each", "method": {"name": "lattice dynamics at Γ, starting from the crystal as relaxed in HSEsol", "program": "our DFT code", "run_in": "HSEsol", "as_run": ["Our DFT code calculated the vibrations at Γ from displacements in HSEsol, for the relaxed crystal. No second code here has checked a metal's vibrations in a hybrid."], "in_general": "The harmonic frequencies at the zone centre of the primitive cell are calculated in the ground state's own method and magnetic order, for a metal or an insulator. They leave out the longitudinal shift, anharmonicity and the rest of the zone, so they can't show that a crystal is stable. Against 15 or more crystals' measurements, r²SCAN's and HSE06's highest frequency was typically 2 or 3% off, more if soft. Our DFT code gives the force constants, or VASP the forces on displaced atoms, from which our own scripts take them. The scripts impose the crystal's symmetry and the acoustic sum rule, and find the modes."}, "caution": "Some of these results are doubtful; see the notes after them.", "values": {"lowest_optical_vibration_at_Γ_in_cm⁻¹": 128, "highest_vibration_at_Γ_without_the_longitudinal_shift_in_cm⁻¹": 128}, "structure": {"cell": {"a": 6.103}, "sites": [["Hg", "4a", 0, 0, 0], ["Se", "4c", 0.25, 0.25, 0.25]], "relaxed_in": "HSEsol", "starting_structure": "a measured one from the Crystallography Open Database"}, "notes_on_the_results": {"notes": ["Our DFT code calculated the vibrations at Γ from displacements in HSEsol, for the relaxed crystal. No second code here has checked a metal's vibrations in a hybrid.", "Optical vibrations at Γ in cm⁻¹: 128 (×3). Its kinetic energy is 72% Se and 28% Hg.", "Each element's frequency in cm⁻¹, if one of its atoms moved in every primitive cell, all in step, with the other atoms held, as a root mean square over sites and directions: Hg 68 and Se 109. The root mean square of all the frequencies at Γ, with the three acoustic ones as zero, is 91 cm⁻¹."]}, "run_times": {"this_calculation": ["Our DFT code, HSEsol finite-difference Γ-point phonons with their ground state (2 atoms, 15×15×15 k-mesh): 4.6 min on 32 vCPUs (AMD EPYC).", "Our DFT code, r²SCAN single point with band energies, 3 runs (2 atoms, 9×9×9 k-mesh): from 2 s (bands at 2 k-points) to 9 s (bands at 413 k-points) on 4 vCPUs (Intel Xeon), summing to 15 s.", "Together these used 2.5 vCPU-hours."]}}